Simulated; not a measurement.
{"formula": "ErAl", "space_group": "Pbcm", "property": "optical response and colour of a metal", "method": {"name": "r²SCAN", "program": "our DFT code", "known_error": "In our tests on 21 metals, its reflectance near 633 nm missed the measured one by 4 percentage points in the median, but by 19 to 28 in copper, TiN and AuAl₂, and in an earlier test by 38 in VN."}, "notes": ["The spectrum is that of independent particles, without local fields or spin–orbit coupling. The free electrons' damping isn't calculated, but taken as 0.1 eV. The transitions between bands are smeared by 0.1 eV, and their lifetimes, which would smooth peaks and dips, are left out.", "A reflectance is a flat surface's at normal incidence, and the colour is that of its mirror reflection in daylight. They and ε are means over polarisations. The film is free-standing and has that mean ε, and the sunlight is AM1.5G. The sphere is far smaller than the wavelength, and a value for a range is a mean over photon energy.", "The 4f electrons of Er are held in the core, so every transition from or to them is missing.", "The lowest plasmon is taken as the first energy at which ε₁ rises through zero with an ε₂ under 2, or under 5 if that zero is sharp. The strongest peak of energy loss can lie far higher. Over 8 eV ε₁ often grazes zero, so the plasmon can be many eV wide, and another zero could have counted. Its energy hasn't been tested against measurement.", "The remaining notes are on the crystal's structure and ground state.", "Er is calculated as trivalent, with its 4f electrons held in the core, so their moment and levels are left out. Its PAW file is pslibrary's, regenerated with an added f projector that was set by agreement with VASP."], "caution": "The crystal's structure or ground state is in some doubt; see the notes after the results.", "structure": {"cell": {"a": 5.774, "b": 11.281, "c": 5.553}, "sites": [["Er", "4d", 0.0997, 0.1675, 0.25], ["Er", "4d", 0.338, 0.484, 0.25], ["Al", "4c", 0.5672, 0.25, 0], ["Al", "4d", 0.1609, 0.9018, 0.25]], "relaxed_in": "r²SCAN", "starting_structure": "a calculated one from the Materials Project"}, "values": {"unscreened_plasma_energy_of_free_electrons_eV": 2.41, "least_unscreened_plasma_energy_over_polarisations_eV": 1.76, "polarisation_of_plasmon_and_onset": "along c", "lowest_plasmon_eV": 14.19, "interband_onset_eV": null, "reflectance_percent": {"450 nm": 51, "550 nm": 55, "633 nm": 57, "650 nm": 58}, "permittivity_at_633_nm": {"ε1": -3.7, "ε2": 20}, "interband_ε2": {"0.5 eV": 68, "0.75 eV": 48, "1 eV": 42, "1.25 eV": 31, "1.5 eV": 31, "2 eV": 19, "3 eV": 12, "5 eV": 7.9}, "plasmonic_quality_−ε1/ε2_at_633_nm": 0.19, "colour_CIELAB": {"L*": 79, "a*": 1, "b*": 4, "C*": 4}, "sunlight_absorbed_by_an_opaque_piece_percent": 41, "daylight_through_a_10_nm_film_percent": 25, "width_of_hyperbolic_range_eV": 0.0, "absorption_of_a_small_sphere_in_water_um2_per_um3": {"400 to 700 nm": 17, "700 to 1350 nm": 4.6}, "mean_interband_ε2_from_800_to_2500_nm": 42}, "ground_state": {"method": "r²SCAN", "program": "our DFT code", "energy_above_hull_meV_per_atom": 0, "magnetic_order_without_4f_moments": "none"}, "notes_on_the_results": {"notes": ["The free electrons' plasma energy is 2.41 eV (1.8 along a, 2.2 along b and 3.1 along c). The plasmon is given for light polarised along c, where the crystal conducts best. That polarisation's ε₁ first rises through zero at 0.94 eV, but with an ε₂ of 39 that is too damped to count as a plasmon. The lowest zero that is sharp, or has little loss, is the plasmon at 14.19 eV.", "For light polarised along c, the ε₂ of the transitions between bands is already over 1 at 0.3 eV, the lowest energy that is looked at, so no onset is given. A clear window, in which it stays under 1 just above the plasmon, is looked for only where the plasmon lies under 5 eV.", "At 633 nm, depending on the polarisation, it reflects 60% along a, 55% along b and 57% along c, a contrast of 5 points.", "The absorption of a small sphere of it in water has no strong, clear peak between 0.5 and 5 eV, but rises to 68 μm² per μm³ by 5 eV. The sphere's plasmon needs ε₁ near −3.5 and a small ε₂.", "From 0.3 eV, the lowest energy that is looked at, to 0.94 eV, ε₁ is negative for one polarisation and positive for another, and that is the widest of several such stretches. But to count as hyperbolic it has to be larger in size than ε₂ in both, and no such range is 0.05 eV wide. Within that stretch it comes nearest at 0.30 eV, where ε is 28 + 63i along a, −10 + 86i along b and −54 + 126i along c.", "The remaining notes are on the crystal's structure and ground state.", "Learned potentials relaxed some other structures of this formula and put them higher, and DFT didn't calculate them, so one may still be lower."]}, "run_times": {"this_property": ["Our DFT code, r²SCAN single point with independent-particle optics (16 atoms, 180 k-points, 142 empty bands): 16 min on 16 vCPUs (AMD EPYC)."]}}